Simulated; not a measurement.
{"formula": "NbIr3", "space_group": "Pm-3m", "property": "surface energy and work function", "of": {"face": "(1 1 0)", "terminations": ["2 Ir, with NbIr at 1.38 Å beneath it as cut", "NbIr, with 2 Ir at 1.38 Å beneath it as cut"]}, "method": {"name": "r²SCAN on a slab", "program": "dft", "known_error": "In our r²SCAN tests, work functions were 0.2 eV too low on average and up to 0.7 (37 faces of 16 crystals), and five elements' mean surface energies within 21% of measurement; compounds' are untested."}, "notes": ["The surface stress is rough: in our test on one face of a metal, it went from 0.8 to 1.9 N/m with the mesh and the thickness.", "The cut breaks 27.9 Ir–Ir (2.76 Å) and 27.9 Nb–Ir (2.76 Å) bonds per nm², for the two new faces together.", "The slab's two sides differ, so its energy and stress are their means, and any pair of numbers is in the order of the terminations.", "The slab is bare and stoichiometric. A learned potential (PET-OMat) chose its cut and starting positions, from which r²SCAN relaxed it, with its middle held. A reconstruction may have been missed, and no other thickness was tried.", "The values leave out spin–orbit coupling.", "The remaining notes are on the crystal's structure and ground state.", "A real form can lie above another if it is made at high pressure or temperature. DFT can also misrank two forms, as r²SCAN puts rutile above anatase, and hcp Co above bcc."], "caution": "The crystal's structure or ground state is in some doubt; see the notes after the results.", "structure": {"cell": {"a": 3.899}, "sites": [["Nb", "1a", 0, 0, 0], ["Ir", "3c", 0, 0.5, 0.5]], "relaxed_in": "r²SCAN", "starting_structure": "a measured one from the Crystallography Open Database", "slab": {"atoms": 24, "thickness_A": 16.5, "surface_cell": {"a": 3.9, "b": 5.51, "gamma": 90.0}}}, "values": {"mean_surface_energy_J_per_m2": 3.3, "work_function_eV": [4.53, 3.84], "mean_tensile_surface_stress_averaged_over_directions_N_per_m": 2.2, "outer_atoms_move_out_from_slab_middle_A": [{"Ir": -0.13}, {"Nb": -0.16, "Ir": -0.14}]}, "ground_state": {"method": "r²SCAN", "program": "dft", "energy_above_hull_meV_per_atom": 9, "magnetic_order": "none"}, "notes_on_the_results": {"notes": ["Another cut of this face gives 3.32 J/m².", "The remaining notes are on the crystal's structure and ground state.", "The crystal lies 9 meV per atom above another structure of this formula, one built by analogy with a form of NbRh₃, in space group P6_3/mmc."]}, "run_times": {"this_property": ["The learned potential PET-OMat, screening and relaxations of candidate slabs, 3 runs (at most 112 atoms): from 18 s (1 face) to 47 s (8 faces) on 16 vCPUs (Intel Xeon), summing to 88 s.", "r²SCAN relaxation in a fixed cell, 5 runs (cell with vacuum): from 39 s (28 atoms, 49 k-points, 3 steps) to 9.3 min (48 atoms, 35 k-points, 5 steps) on 16 vCPUs (AMD EPYC), summing to 16 min.", "r²SCAN single point, 4 runs (cell with vacuum): from 14 s (28 atoms, 100 k-points) to 2.8 min (24 atoms, 140 k-points) on 16 vCPUs (AMD EPYC), summing to 6.2 min.", "r²SCAN single point, 6 runs: from 20 s (4 atoms, 3,332 k-points) to 2.1 min (16 atoms, 196 k-points, cell with vacuum) on 4 vCPUs, summing to 5.9 min.", "Together these used 6.7 vCPU-hours.", "These runs were for 5 cuts of its faces together."]}}